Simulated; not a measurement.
{"formula": "TiPt5Ga", "space_group": "P4/mmm", "property": "phonon-limited electrical resistivity", "method": {"name": "Harmonic phonons and their coupling to the electrons by linear response in PBEsol, with spin–orbit coupling, and then the Boltzmann equation, whose result our own script scales to the converged plasma energy", "program": "dft", "known_error": "In our tests on 16 heavy metals it gave 0.6 to 1.3 times the measured resistivities, and typically 0.85 times."}, "notes": ["The mesh of phonons stands for a supercell 12 Å wide. The electrons' smearing of 0.4 eV, with which the phonons were calculated, can hide a weak charge-density wave. For the sums over the Fermi surface, the phonons and their coupling were interpolated onto a much denser mesh.", "The resistivity that is given without an axis is the inverse of the conductivity's mean over directions, the mean free path is a mean too, and the plasma energy a root mean square.", "The mean free path isn't scaled to the converged plasma energy, and its convergence with the mesh for the Fermi surface wasn't checked. With an eighth of the points on the mesh for the Fermi surface, the resistivity comes out within 1%, and the wire's differs by under 1%. The full mesh's density of states is within 3% of the converged one. The phonons' own mesh wasn't refined. At q = (0.5, 0, 0), q = (0.5, 0, 0.5), q = (0.5, 0.5, 0) and q = (0.5, 0.5, 0.5) in the reciprocal axes of the cell that is given, where a distortion would double the primitive cell, the phonons are merely interpolated, so an instability there could be missed.", "In our tests on 19 superconductors, which were without spin–orbit coupling, λ in PBEsol missed the value inferred from experiment by a factor of 1.4 on average.", "It's in PBEsol since we don't run r²SCAN's linear response with spin–orbit coupling."], "caution": "Some of these results are doubtful; see the notes after them.", "structure": {"cell": {"a": 3.937, "c": 7.083}, "sites": [["Ti", "1a", 0, 0, 0], ["Pt", "1c", 0.5, 0.5, 0], ["Pt", "4i", 0, 0.5, 0.2721], ["Ga", "1d", 0.5, 0.5, 0.5]], "relaxed_in": "r²SCAN", "starting_structure": "a calculated one from the Alexandria database"}, "values": {"resistivity_300K_microohm_cm": 16, "resistivity_by_axis_300K_microohm_cm": {"a": 13, "c": 36}, "resistivity_rise_300K_percent_per_K": 0.35, "resistivity_77K_microohm_cm": 2.9, "resistivity_of_8nm_wire_along_best_of_three_axes_300K_microohm_cm": 28, "current_weighted_mean_free_path_300K_nm": 16, "drude_lifetime_300K_fs": 23, "electronic_thermal_conductivity_by_wiedemann_franz_300K_W_per_m_K": 45, "plasma_energy_eV": 3.6, "plasma_energy_by_axis_eV": {"a": 4.1, "c": 2.4}, "root_mean_square_fermi_speed_1e6_m_per_s": 0.45, "states_of_both_spins_at_fermi_level_per_eV_per_atom": 0.39, "electron_phonon_coupling_lambda": 0.18, "transport_electron_phonon_coupling": 0.19, "phonon_energy_below_which_half_of_the_transport_coupling_lies_meV": 13, "phonon_energy_below_which_half_of_the_resistivity_at_77K_lies_meV": 12}, "ground_state": {"method": "r²SCAN", "program": "dft", "energy_above_hull_meV_per_atom": 0, "magnetic_order": "none"}, "notes_on_the_results": {"notes": ["The values aren't for the structure given, but for the one to which it relaxes again in PBEsol without spin–orbit coupling, where its volume is 1.4% smaller.", "In μΩ cm, the resistivity is 1207 times the transport coupling, λ_tr, over the square of the plasma energy in eV, times 0.97 for how fully 300 K excites the phonons, and times 0.97 for the rest: the current favours the states that scatter least, and the bands change within kT of the Fermi level. The rise with temperature and the value at 77 K are by Ziman's formula, which at 77 K lay 10 to 80% above the full Boltzmann equation in our tests.", "The wire is a square one along a, the best of three directions at right angles, whose walls scatter every electron diffusely. Wires in other directions may differ: in our two tests on cubic metals, they gave up to 7% more in NiAl, and about twice as much in ReO₃."]}, "run_times": {"this_property": ["PBEsol single point, 2 runs (7 atoms): 3 s (96 k-points) and 16 s (810 k-points) on 4 vCPUs (Intel Xeon).", "PBEsol relaxation (7 atoms, 384 k-points, 5 steps): 8 s on 4 vCPUs (Intel Xeon).", "PBEsol+SOC DFPT electron–phonon coupling with its ground state, Boltzmann resistivity and Eliashberg equations (7 atoms, 486 k-points, 18-point q-mesh, 9,216-point fine k- and q-mesh): 32 min on 60 vCPUs (Intel Xeon).", "Together these used 32 vCPU-hours."]}}